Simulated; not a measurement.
{"formula": "La3Pd8Zn3", "space_group": "C2/m", "property": "electric field gradients and quadrupole couplings", "method": {"name": "r²SCAN", "program": "our DFT code", "known_error": "In our tests on 74 crystals, 83 quadrupole couplings of various elements lay typically 10% from the measured ones, and within 25% four times in five, though small ones can be far off."}, "notes": ["The gradients are for atoms at rest. Vzz is the tensor's principal value of largest size. A coupling is the size of eQVzz/h, for the isotope's tabulated quadrupole moment Q (Stone, IAEA, INDC(NDS)-0833, 2021). A site's number counts its element's sites in the structure's order."], "caution": "Some of these results are doubtful; see the notes after them.", "structure": {"cell": {"a": 15.867, "b": 4.432, "c": 9.099, "beta": 123.45}, "sites": [["La", "2a", 0, 0, 0], ["La", "4i", 0.3018, 0, 0.327], ["Pd", "4i", 0.1204, 0, 0.3975], ["Pd", "4i", 0.1259, 0, 0.8401], ["Pd", "4i", 0.3404, 0, 0.7293], ["Pd", "4i", 0.4958, 0, 0.3176], ["Zn", "2c", 0, 0, 0.5], ["Zn", "4i", 0.3243, 0, 0.9912]], "relaxed_in": "r²SCAN", "starting_structure": "a calculated one from the Alexandria database"}, "values": {"sites": {"La1": {"Vzz_1e21_V_per_m2": -4.07, "asymmetry": 0.02, "Vzz_axis": "towards a neighbouring Pd", "isotope": "139La", "quadrupole_coupling_size_MHz": 20.3, "highest_NQR_line_MHz": 4.34}, "La2": {"Vzz_1e21_V_per_m2": -4.15, "asymmetry": 0.21, "Vzz_axis": "at 63° to its shortest bond (to Pd)", "isotope": "139La", "quadrupole_coupling_size_MHz": 20.7, "highest_NQR_line_MHz": 4.41}, "Pd1": {"Vzz_1e21_V_per_m2": 9.24, "asymmetry": 0.02, "isotope": "105Pd", "quadrupole_coupling_size_MHz": 147, "highest_NQR_line_MHz": 44.2}, "Pd2": {"Vzz_1e21_V_per_m2": 11.6, "asymmetry": 0.02, "isotope": "105Pd", "quadrupole_coupling_size_MHz": 186, "highest_NQR_line_MHz": 55.7}, "Pd3": {"Vzz_1e21_V_per_m2": -7.56, "asymmetry": 0.03, "isotope": "105Pd", "quadrupole_coupling_size_MHz": 121, "highest_NQR_line_MHz": 36.2}, "Pd4": {"Vzz_1e21_V_per_m2": -4.95, "asymmetry": 0.4, "isotope": "105Pd", "quadrupole_coupling_size_MHz": 79.0, "highest_NQR_line_MHz": 23.0}, "Zn1": {"Vzz_1e21_V_per_m2": -4.69, "asymmetry": 0.26, "isotope": "67Zn", "quadrupole_coupling_size_MHz": 13.8, "highest_NQR_line_MHz": 4.1}, "Zn2": {"Vzz_1e21_V_per_m2": -1.71, "asymmetry": 0.67, "isotope": "67Zn", "quadrupole_coupling_size_MHz": 5.04, "highest_NQR_line_MHz": 1.41}}}, "ground_state": {"method": "r²SCAN", "program": "our DFT code", "energy_above_hull_meV_per_atom": 45, "magnetic_order": "none"}, "notes_on_the_results": {"notes": ["The gradient at Pd1, Pd2, Pd3 and Pd4 is what is left of large parts that cancel. In our repeats of gradients over 0.3 × 10²¹ V/m² that passed our other checks, our DFT code's and VASP's sizes differed by over a quarter at 3 of 36 sites of Pd and 12 of 55 of Pt.", "At Pd1, Pd2, Pd3, Pd4, Zn1 and Zn2, a coarser mesh of k-points may change the gradient by up to a quarter, or by 0.04 × 10²¹ V/m² where it is small."]}, "run_times": {"this_property": ["Our DFT code, r²SCAN single point with electric field gradients, 2 runs (14 atoms): 28 s (360 k-points) and 57 s (756 k-points) on 16 vCPUs (Intel Xeon)."]}}